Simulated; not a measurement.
{"formula": "Ba2InO3F", "space_group": "P4/nmm", "property": "doping limits", "method": {"name": "r²SCAN supercells of the charged native defects, at one k-point, corrected for their size, and set against HSE06's band edges", "program": "VASP 6.6.1, with our DFT code for the band edges and the permittivity, and pydefect 0.10.1 for the correction", "known_error": "Where two crystals' limits differed by 0.75 eV or more, the one with the lower value had reached the higher measured carrier density in 26 of 26 p-type pairs, mostly against three oxides, and 36 of 47 n-type ones, and in wide gaps the limits can be too hopeful by 0.7 eV or more."}, "notes": ["The limits are from vacancies of Ba, In, O and F; interstitial Ba, In, O and F; the antisites F on O, F on Ba, F on In, O on Ba, O on In, Ba on F, Ba on O, In on F, In on O, In on Ba, O on F and Ba on In. Net charges are in brackets, with any spin. With its electrons paired, each is taken at its usual charges, or, if it has none, at growing charges of both signs, up to one that is too great for it, and beyond 4 only as far as its ions' full charges lead. Unpaired electrons are tried where one of those states has a level for them. A listed state needn't be the defect's stable one anywhere in the gap, and at a high charge may include carriers that the host traps beside it. The supercell has 112 atoms, and its images lie 11.8 Å apart. There, at one mean-value k-point, away from Γ, VASP relaxed 146 defect structures with PBEsol, and then, with r²SCAN, each defect's best at each charge that it held. A relaxation stops, often at its first step in the second functional, once it is predicted to gain under 4 meV more in the first or 8 meV in the second, and that gain is counted. One that runs out of steps may have up to 50 meV left. The size correction (after Kumagai and Oba) uses a static permittivity of 15 to 23 by axis.", "A limit is the Fermi level at which the first of these native defects costs nothing, and says nothing of whether a dopant dissolves or is shallow. The growth may be as rich in F as the element is at 0 K, and isn't limited by the hot gas.", "The remaining notes are on the crystal's structure and ground state.", "The gap in r²SCAN is typically 20 to 30% too narrow, by our tests."], "caution": "Some of these results are doubtful; see the notes after them.", "values": {"host_band_gap_eV": 3.62, "p_type_limit_above_valence_band_eV": 0.49, "n_type_limit_below_conduction_band_eV": 1.2, "growth_for_these_limits": "the best for each doping"}, "structure": {"origin_choice": 2, "cell": {"a": 4.178, "c": 13.923}, "sites": [["Ba", "2c", 0.25, 0.25, 0.1021], ["Ba", "2c", 0.25, 0.25, 0.3801], ["In", "2c", 0.25, 0.25, 0.7663], ["O", "2c", 0.25, 0.25, 0.9179], ["O", "4f", 0.75, 0.25, 0.2591], ["F", "2c", 0.25, 0.25, 0.5743]], "relaxed_in": "r²SCAN", "starting_structure": "a calculated one from the Materials Project"}, "ground_state": {"method": "r²SCAN", "program": "our DFT code", "energy_above_hull_meV_per_atom": 0, "magnetic_order": "none"}, "notes_on_the_results": {"notes": ["Aligned by the mean electrostatic potential, HSE06's valence-band top lies 0.61 eV below r²SCAN's, and its conduction-band bottom 0.21 eV above r²SCAN's, whose gap is 2.80 eV with the supercell's settings. The chemical potentials are bounded by the crystal's competing phases, calculated in our DFT code with r²SCAN at 0 K, and by O₂ at 1000 K and 1 bar, with free energies from CODATA and the NIST-JANAF tables. Any lower form of its own formula is ignored.", "p-type limit: 0.49 eV, counted from the valence-band top into the gap. With the Fermi level there, F on O (+) and the F vacancy (+) cost nothing. This is in the growth that favours p-type doping most, with chemical potentials, counted from the elements at 0 K, of −4.42 eV for Ba, −3.43 eV for In, −1.10 eV for O and −4.12 eV for F, in equilibrium with O₂ gas at 1000 K and 1 bar and solid BaO from the Materials Project.", "In that growth, with the Fermi level at the valence-band top, the formation energies, in the order in which the donors would pin it, are −0.49 eV for F on O (+), −0.49 eV for the F vacancy (+), −0.52 eV for the O vacancy (2+), 0.18 eV for interstitial In (3+), 0.70 eV for In on O (5+), 1.94 eV for Ba on O (4+), 2.31 eV for In on O (4+, spin 1/2), 0.69 eV for In on Ba (+), 2.28 eV for Ba on F (3+), 1.62 eV for interstitial Ba (2+), 2.78 eV for In on O (3+), 3.53 eV for Ba on O (3+, spin 1/2), 1.33 eV for the O vacancy (+, spin 1/2), 2.97 eV for interstitial In (2+, spin 1/2), 4.16 eV for In on F (2+), 5.11 eV for Ba on O (2+), 5.60 eV for In on O (2+, spin 1/2), 5.74 eV for Ba on F (2+, spin 1/2), 4.68 eV for O on In (+), 5.27 eV for interstitial In (+), 6.28 eV for In on F (+, spin 1/2), 8.15 eV for In on O (+) and 9.27 eV for Ba on F (+). F on O (+) has 1 In at 2.26 Å and 5 Ba at 2.72 to 3.04 Å, where O had 1 In at 2.11 Å and 5 Ba at 2.56 to 2.97 Å.", "n-type limit: 1.20 eV, counted from the conduction-band bottom into the gap. With the Fermi level there, O on F (−) costs nothing. This is in the growth that favours n-type doping most, with chemical potentials, counted from the elements at 0 K, of −2.61 eV for Ba, 0.00 eV for In, −3.17 eV for O and −4.97 eV for F, in equilibrium with elemental In, solid BaF₂ from the Materials Project and solid BaIn₇ (structure by analogy).", "In that growth, with the Fermi level at the conduction-band bottom, the formation energies, in the order in which the acceptors would pin it, are −1.20 eV for O on F (−), −0.84 eV for interstitial F (−), −0.75 eV for interstitial O (2−), −1.06 eV for F on Ba (3−), −1.37 eV for O on Ba (4−), −0.56 eV for the Ba vacancy (2−), −0.27 eV for In on Ba (−), 0.02 eV for the In vacancy (3−), 0.84 eV for O on Ba (3−, spin 1/2), 2.52 eV for F on In (3−, spin 1/2), 0.97 eV for the F vacancy (−), 4.08 eV for F on In (4−), 2.26 eV for F on Ba (2−, spin 1/2), 3.38 eV for In on O (3−), 2.32 eV for the In vacancy (2−, spin 1/2), 3.64 eV for O on In (3−), 3.16 eV for O on Ba (2−), 3.18 eV for In on O (2−, spin 1/2), 1.59 eV for interstitial O (−, spin 1/2), 1.89 eV for Ba on In (−), 4.35 eV for In on F (2−), 5.79 eV for O on In (2−, spin 1/2), 2.91 eV for the Ba vacancy (−, spin 1/2), 6.66 eV for F on In (2−), 3.80 eV for In on O (−), 4.22 eV for In on F (−, spin 1/2), 5.60 eV for O on Ba (−, spin 1/2), 6.69 eV for F on Ba (−), 8.01 eV for O on In (−) and 8.92 eV for F on In (−, spin 1/2). Where a defect costs more at a greater charge, by these energies it never takes that charge with the Fermi level in the gap. For a lower form of F on In (4−), a lower form of F on In (3−, spin 1/2) and a lower form of O on In (3−) there is only a rough estimate from PBEsol, by which each would pin the Fermi level later. O on F (−) has 1 In at 2.30 Å, 5 Ba at 2.76 to 2.92 Å and 4 O at 3.08 Å, where F had 1 In at 2.67 Å, 5 Ba at 2.70 to 3.02 Å and 4 O at 3.12 Å.", "HSE06 often falls short in a gap this wide. DD-RSH-CAM, a hybrid whose exact exchange follows the crystal's screening in r²SCAN, puts the band edges 5.1 eV apart, by our DFT code and without spin–orbit coupling. In oxides that is often 0.5 eV or more too wide. With its edges in place of HSE06's, the same defects would give a p-type limit of 1.46 eV and an n-type limit of 1.72 eV. In our tests on four oxides and nitrides, published n-type limits lay within about 0.2 eV of DD-RSH-CAM's, and three p-type ones between the two hybrids'.", "Interstitial F (+), F on Ba (+), F on In (2+), F on In (+), O on Ba (2+), O on Ba (+), O on In (3+), O on In (2+), In on F (4+) and In on F (3+) are left out, since each doesn't hold that charge here, and takes electrons from the valence band or from distant atoms. O on In (5−), O on In (4−), Ba on F (−), Ba on O (2−), Ba on O (−), In on F (4−) and In on F (3−) are left out, since each doesn't hold that charge here, and gives electrons to the conduction band or to distant atoms. Whether a defect holds a charge was tested only in PBEsol or r²SCAN, so a state that is left out might be held with the Fermi level between r²SCAN's band edge and HSE06's. The p-type limit lies beyond r²SCAN's own band edge, so such a state could pin the Fermi level sooner. A hole or an electron in a wide orbital that is made of a band's own states is taken to move with that band's edge from r²SCAN to HSE06. The formation energies above include that change, which is 0.42 eV for Ba on F (+), 0.21 eV for Ba on F (2+, spin 1/2), 0.61 eV for the Ba vacancy (−, spin 1/2) and 0.61 eV for F on Ba (2−, spin 1/2)."]}, "run_times": {"this_property": ["Our DFT code, r²SCAN single point (14 atoms, 36 k-points): 6 s on 4 vCPUs (AMD EPYC).", "Our DFT code, HSE06 single point with band energies (14 atoms, 36 k-points, bands at 1 k-point): 43 s on 16 vCPUs (AMD EPYC).", "Our DFT code, r²SCAN single point with band energies (14 atoms, 147 k-points, bands at 4 k-points): 11 s on 4 vCPUs (AMD EPYC).", "Our DFT code, r²SCAN DFPT Γ-point phonons, permittivity and Born charges with their ground state (14 atoms, 36 k-points, further k-points of its own for the field's response): 23 s on 16 vCPUs (AMD EPYC).", "pydefect, finite-size charge corrections, 200 runs: 2 to 4 s each on 4 vCPUs, summing to 8.2 min.", "Our DFT code, r²SCAN DFPT permittivity and Born charges with their ground state (14 atoms, 36 k-points, further k-points of its own for the field's response): 9 s on 16 vCPUs (AMD EPYC).", "Our DFT code, RPA@r²SCAN dielectric matrix at one q-point with its ground state (14 atoms, 4 k-points, 1,014 empty bands, 150 eV screening cutoff): 24 s on 16 vCPUs (AMD EPYC).", "Our DFT code, DD-RSH-CAM single point (14 atoms, 36 k-points): 41 s on 16 vCPUs (AMD EPYC).", "Our DFT code, DD-RSH-CAM's screened stand-in single point with band energies (14 atoms, 36 k-points, bands at 1 k-point): 51 s on 16 vCPUs (AMD EPYC).", "Its runs, timed or not, include those on the perfect crystal, and any on an element, but not those behind its hull of competing phases."]}}